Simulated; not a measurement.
{"title": "Ir dissolved in Mo₃Si", "series": ["Guests in Mo₃Si, between the sites", "Guests in Mo₃Si, on the Mo site", "Guests in Mo₃Si, on the Si site", "Ir in silicides, between the sites", "Ir in silicides, on a metal's site", "Ir in silicides, on a non-metal's site"], "method": "Plane-wave PAW DFT in our DFT code, in a neutral periodic cell of the ideal crystal, of fixed size, at 0 K, with no zero-point energy or spin–orbit coupling. The learned potential PET-MAD-S 1.6 proposed starting structures, and gives none of the values. r²SCAN relaxed them with quicker settings: a 2×2×2 k-mesh, a smearing of 0.2 eV, coarser grids, larger cores for a host's late metals, and plane waves that fade out around 390 eV. r²SCAN's energies are single points at those structures, on a 5×5×5 mesh (interpolated from a coarser one) with that cutoff at 570 eV and a search for lower electronic and magnetic states, and are extrapolated from a smearing of 0.1 eV to none. PBEsol, RPBE and optB86b-vdW gave single points on the coarse mesh, with spin only where r²SCAN has moments and with those structures stretched to each one's own lattice, and take r²SCAN's correction for the mesh.", "definitions": "A solution energy is that of putting one guest atom in the crystal, and is positive where that costs energy. The guest comes from face-centred cubic Ir. A removed host atom goes to a reservoir at either of two limits. Each is where the host meets that pure element (body-centred cubic Mo; diamond-cubic Si) or, if that comes first, where the other element's vacancies cost nothing. Each method has its own limits, which are named as in r²SCAN. These are outer bounds, which ignore antisites, the host's other compounds and any that the guest would form. A relaxation volume is by how much the defect would swell a free crystal, from the cell's pressure. The strain energy is roughly what that swelling would take off the solution energy, and hasn't been taken off. A route's highest saddle includes the making of any vacancy, and so is its activation energy in equilibrium, along its easiest direction. Routes and sites that aren't listed aren't compared, and may be lower.", "known_errors": "These solution energies haven't been checked against measurements. Interstitials' barriers in compounds haven't been checked against measurements. In compounds, activation energies were on average 51% off the measured ones, and 9 of 10 were too high. That misses our mark for the values. In tests, a final mesh 1.6 times as dense moved 9 solution energies by 0.03 eV on average (0.9% of their size, and 0.06 eV at most). Cells of twice the size moved 15 solution energies by 0.05 eV on average (1.4% of their size, and 0.19 eV at most). VASP in our DFT code's place moved 9 solution energies by 0.01 eV on average (0.3% of their size, and 0.03 eV at most).", "doubts": ["Some of these results are doubtful; see the notes after them."], "host": {"name": "Mo₃Si", "structure": "Cr₃Si type (A15)", "space_group": "Pm-3n (223)", "r²SCAN lattice constants, Å": [4.884, 4.884, 4.884], "r²SCAN bulk modulus, GPa": 264, "supercell": "128 sites, at least 13.81 Å from their images", "formation energy, eV per atom": {"r²SCAN": -0.33, "PBEsol": -0.37, "RPBE": -0.31, "optB86b-vdW": -0.31}, "r²SCAN mean Bader charges, e": {"Mo": 0.2, "Si": -0.62}, "r²SCAN chemical potentials, in eV from the pure elements'": {"Mo-rich": {"Mo": 0.0, "Si": -1.32}, "Si-rich": {"Mo": -0.44, "Si": 0.0}}}, "sites": {"on the Mo site": {"solution energy, eV": {"against pure Mo": {"r²SCAN": 0.85, "PBEsol": 0.91, "RPBE": 0.81, "optB86b-vdW": 0.87}, "Mo-rich": {"r²SCAN": 0.85, "PBEsol": 0.91, "RPBE": 0.81, "optB86b-vdW": 0.87}, "Si-rich": {"r²SCAN": 0.41, "PBEsol": 0.42, "RPBE": 0.4, "optB86b-vdW": 0.46}}, "agreement": "r²SCAN, PBEsol, RPBE and optB86b-vdW put its value against pure Mo from 0.81 to 0.91 eV, a spread of 12% of r²SCAN's value.", "in r²SCAN": {"guest's nearest atoms' distances, Å": {"Mo": [2.49, 2.51, 2.99, 2.99, 2.99, 2.99, 2.99, 2.99, 2.99, 2.99], "Si": [2.72, 2.72, 2.72, 2.73]}, "guest's Bader charge, e": -1.15, "guest's Bader volume, Å³": 18.6, "guest's moment, μB": 0.0, "relaxation volume, Å³": -0.5, "those distances in the perfect crystal, Å": {"Mo": [2.44, 2.44, 2.99, 2.99, 2.99, 2.99, 2.99, 2.99, 2.99, 2.99], "Si": [2.73, 2.73, 2.73, 2.73]}, "guest's distance from the site, Å": 0.01, "largest move of a host atom, Å": 0.06, "strain energy of the fixed cell, eV": 0.0, "atoms around the guest (x y z from it, Å)": "Mo -2.49 0.00 0.00; Mo 2.51 0.00 0.00; Si -1.21 0.00 2.44; Si -1.21 0.00 -2.44; Si 1.22 -2.43 0.00; Si 1.22 2.44 0.00; Mo -1.22 -2.44 -1.22; Mo -1.22 -2.44 1.22; Mo -1.22 2.44 1.22; Mo -1.22 2.44 -1.22; Mo 1.23 -1.22 2.44; Mo 1.23 -1.22 -2.44; Mo 1.23 1.23 -2.44; Mo 1.23 1.23 2.44"}}, "on the Si site": {"solution energy, eV": {"against pure Si": {"r²SCAN": 1.11, "PBEsol": 1.26, "RPBE": 0.99, "optB86b-vdW": 1.02}, "Mo-rich": {"r²SCAN": -0.21, "PBEsol": -0.22, "RPBE": -0.24, "optB86b-vdW": -0.21}, "Si-rich": {"r²SCAN": 1.11, "PBEsol": 1.26, "RPBE": 0.99, "optB86b-vdW": 1.02}}, "agreement": "r²SCAN, PBEsol, RPBE and optB86b-vdW put its value against pure Si from 0.99 to 1.26 eV, a spread of 24% of r²SCAN's value.", "in r²SCAN": {"guest's nearest atoms' distances, Å": {"Mo": [2.76, 2.76, 2.76, 2.76, 2.76, 2.76, 2.76, 2.76, 2.76, 2.76, 2.76, 2.76]}, "guest's Bader charge, e": -1.42, "guest's Bader volume, Å³": 18.4, "guest's moment, μB": 0.0, "relaxation volume, Å³": 3.7, "those distances in the perfect crystal, Å": {"Mo": [2.73, 2.73, 2.73, 2.73, 2.73, 2.73, 2.73, 2.73, 2.73, 2.73, 2.73, 2.73]}, "guest's distance from the site, Å": 0.0, "largest move of a host atom, Å": 0.03, "strain energy of the fixed cell, eV": 0.01, "atoms around the guest (x y z from it, Å)": "Mo 1.24 0.00 -2.46; Mo 1.24 0.00 2.46; Mo -1.24 0.00 -2.46; Mo -1.24 0.00 2.46; Mo -2.46 1.24 0.00; Mo -2.46 -1.24 0.00; Mo 2.46 1.24 0.00; Mo 0.00 -2.46 1.24; Mo 2.46 -1.24 0.00; Mo 0.00 -2.46 -1.24; Mo 0.00 2.46 1.24; Mo 0.00 2.46 -1.24"}}, "added, as an interstitial": {"solution energy, eV": {"r²SCAN": 5.78, "PBEsol": 5.82, "RPBE": 5.28, "optB86b-vdW": 5.51}, "agreement": "r²SCAN, PBEsol, RPBE and optB86b-vdW put it from 5.28 to 5.82 eV, a spread of 9% of r²SCAN's value.", "in r²SCAN": {"form": "The guest lies off the sites, 0.99 Å from the nearest. Empty or shared site: Mo (1.0 Å from the guest). An atom of Mo (2.9 Å from the guest) stands on a site of Si. An atom of Si lies off the sites, 2.13 Å from the guest.", "guest's nearest atoms' distances, Å": {"Si": [2.13, 2.25, 2.7], "Mo": [2.48, 2.57, 2.64, 2.64, 2.67]}, "guest's Bader charge, e": -2.21, "guest's Bader volume, Å³": 19.1, "guest's moment, μB": 0.0, "relaxation volume, Å³": 24.0, "atoms around the guest (x y z from it, Å)": "Si 0.01 2.06 0.55; Si 1.41 -1.74 0.25; Mo -1.39 -1.73 -1.09; Mo -1.33 -1.67 1.43; Mo 1.25 -0.32 -2.30; Mo 2.41 1.05 0.24; Mo -2.46 1.02 0.19; Si -1.25 0.92 -2.21; Mo 1.23 -0.27 2.62; Mo -1.19 0.94 2.53; Mo 1.18 2.18 -2.13", "strain energy of the fixed cell, eV": 0.25}}}, "compared": {"Mo-rich": {"lowest of these sites": {"r²SCAN": "Si site", "PBEsol": "Si site", "RPBE": "Si site", "optB86b-vdW": "Si site"}, "each route's highest saddle over the guest on its lowest site, eV": {"as an interstitial": {"r²SCAN": 7.49, "PBEsol": 7.51, "RPBE": 6.96, "optB86b-vdW": 7.14}, "by Mo vacancies": {"r²SCAN": 5.46, "PBEsol": 5.61, "RPBE": 5.02, "optB86b-vdW": 5.23}}, "lowest of these routes": {"r²SCAN": "by Mo vacancies", "PBEsol": "by Mo vacancies", "RPBE": "by Mo vacancies", "optB86b-vdW": "by Mo vacancies"}}, "Si-rich": {"lowest of these sites": {"r²SCAN": "Mo site", "PBEsol": "Mo site", "RPBE": "Mo site", "optB86b-vdW": "Mo site"}, "each route's highest saddle over the guest on its lowest site, eV": {"as an interstitial": {"r²SCAN": 6.86, "PBEsol": 6.87, "RPBE": 6.32, "optB86b-vdW": 6.47}, "by Mo vacancies": {"r²SCAN": 3.95, "PBEsol": 3.98, "RPBE": 3.57, "optB86b-vdW": 3.75}}, "lowest of these routes": {"r²SCAN": "by Mo vacancies", "PBEsol": "by Mo vacancies", "RPBE": "by Mo vacancies", "optB86b-vdW": "by Mo vacancies"}}}, "notes_on_the_results": {"doubts": ["The route by Mo vacancies has doubts, which its own record lists."]}, "run_times": ["r²SCAN relaxation of the perfect supercell, in our DFT code (128 atoms): 153 s on 16 vCPUs (Intel Xeon).", "r²SCAN single points at the full cutoff, on the fine mesh with a search for lower electronic states, and on the coarse mesh, in our DFT code, 6 runs (128 to 129 atoms): 47 to 60 s each on one H100.", "single points in PBEsol, RPBE, optB86b-vdW, in our DFT code, 4 runs (128 to 129 atoms): 14 to 27 s each on one H100.", "relaxations of a reference crystal or molecule in each functional, in our DFT code, 8 runs (1 to 8 atoms): 8 to 32 s each on 8 vCPUs (AMD EPYC, AMD EPYC 9755, Intel Xeon).", "a search for single sites' forms with the learned potential PET-MAD-S 1.6, which only proposes structures, 2 runs (128 atoms): 115 to 121 s each on 4 vCPUs (AMD EPYC).", "r²SCAN relaxations of one site, in our DFT code, 2 runs (128 atoms): 300 to 366 s each on 8 vCPUs (AMD EPYC 9755).", "a search for forms and paths with the learned potential PET-MAD-S 1.6, which only proposes structures (129 atoms): 1,470 s on 8 vCPUs (Intel Xeon).", "a stretch of the search for the lowest path, which is many r²SCAN relaxations and elastic bands, in our DFT code (129 atoms): 574 s on one H100."]}